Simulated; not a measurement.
{"formula": "Ni2Pt9Zn", "space_group": "P4/mmm", "property": "relaxed structure and formation energy", "method": {"name": "r²SCAN", "program": "our DFT code", "known_error": "On magnetic metals in our tests, it missed measured formation enthalpies by 0.08 eV per atom and volumes by 2% on average. Its competing phases and elements may have used any of our builds. Put on one zero, their energies agreed within 0.13 meV per atom in nine of ten, but about one magnetic run in fifty ended in another state."}, "notes": ["A learned potential took the relaxation's first steps, and DFT finished it. No distortion of lower symmetry was looked for, except any that an order of spins or orbitals brings, so the crystal may be unstable against one.", "The values with spin–orbit coupling rest on a further run, with no atom moved and the spins started along c. All the others leave it out. In our tests on six compounds, our DFT code and VASP differed by 0.01 eV per atom on average in the coupling's effect on the formation energy.", "The hull is built from a list of measured and predicted phases of these elements, in the same method. Most of those were relaxed by a learned potential and then loosely by DFT, which in a few left the potential's cell as it was.", "In our tests the cohesive energies of 22 transition metals missed by 0.4 eV per atom on average, and a compound carries its elements' errors in proportion.", "The states at the Fermi level are averaged over about 0.1 eV.", "A label such as Pt1 counts that element's sites, in the structure's order.", "The formation energy is relative to ferromagnetic fcc Ni, fcc Pt and hcp Zn.", "Our list of phases has no other structure of this formula, so none was compared.", "r²SCAN can give a metal moments that are too large, or that the real one lacks, and can choose the wrong order."], "structure": {"cell": {"a": 3.862, "c": 11.61}, "sites": [["Ni", "2g", 0, 0, 0.3359], ["Pt", "1c", 0.5, 0.5, 0], ["Pt", "2e", 0, 0.5, 0.5], ["Pt", "2h", 0.5, 0.5, 0.3342], ["Pt", "4i", 0, 0.5, 0.1695], ["Zn", "1a", 0, 0, 0]], "relaxed_in": "r²SCAN", "before_relaxation": {"source": "a calculated one from the Alexandria database", "space_group": "P4/mmm", "cell": {"a": 3.895, "c": 11.733}, "sites": [["Ni", "2g", 0, 0, 0.3365], ["Pt", "1c", 0.5, 0.5, 0], ["Pt", "2e", 0, 0.5, 0.5], ["Pt", "2h", 0.5, 0.5, 0.3342], ["Pt", "4i", 0, 0.5, 0.1697], ["Zn", "1a", 0, 0, 0]]}}, "values": {"formation_energy_eV_per_atom": -0.183, "energy_above_hull_meV_per_atom": 13, "cohesive_energy_eV_per_atom": 5.34, "band_gap_eV": 0.0, "states_at_fermi_level_per_eV_per_atom": 1.06, "unenhanced_sommerfeld_coefficient_mJ_per_K2_per_mol_of_atoms": 2.49, "density_g_per_cm3": 18.59, "volume_Å3_per_atom": 14.43, "magnetic_order": "antiferromagnetic", "kind_of_order_is_decided_in_this_method": true, "net_moment_μB_per_formula_unit": 0.0, "formation_energy_with_spin_orbit_eV_per_atom": -0.168, "band_gap_with_spin_orbit_eV": 0.0, "states_at_fermi_level_with_spin_orbit_per_eV_per_atom": 1.1, "dimensions_of_bonding": 3, "is_polar": false, "nearest_neighbours_Å": {"Ni–Pt": 2.71, "Pt–Pt": 2.72, "Pt–Zn": 2.73}, "neighbours": {"Ni": "12 Pt (4 at 2.71 and 8 at 2.73 Å) [cuboctahedron]", "Pt1": "4 Zn at 2.73 Å and 8 Pt at 2.76 Å [cuboctahedron]", "Pt2": "4 Ni at 2.71 Å and 8 Pt at 2.73 Å [cuboctahedron]", "Pt3": "8 Pt (4 at 2.72 and 4 at 2.73 Å) and 4 Ni at 2.73 Å [cuboctahedron]", "Pt4": "8 Pt (2 at 2.72, 4 at 2.73 and 2 at 2.76 Å), 2 Ni at 2.73 Å and 2 Zn at 2.76 Å [cuboctahedron]", "Zn": "12 Pt (4 at 2.73 and 8 at 2.76 Å) [cuboctahedron]"}, "shortest_distances_of_other_pairs_Å": {"Ni–Ni": 3.81, "Zn–Zn": 3.86, "Ni–Zn": 3.9}, "lowest_mixture_of_other_formulas": [{"formula": "NiPt2", "space_group": "I4/mmm", "share_of_atoms": 0.5, "formation_energy_eV_per_atom": -0.125, "structure_is_from": "Alexandria"}, {"formula": "Pt5Zn", "space_group": "Cmmm", "share_of_atoms": 0.5, "formation_energy_eV_per_atom": -0.267, "structure_is_from": "Alexandria"}], "energy_above_that_mixture_meV_per_atom": 13}, "notes_on_the_results": {"notes": ["The relaxed crystal is itself among the listed phases, one from Alexandria."]}, "run_times": {"relaxation_and_ground_state": ["The learned potential PET-OMat, first guess at the structure, which DFT may not use (12 atoms): 8 s on 4 vCPUs (AMD EPYC).", "Our DFT code, r²SCAN single point, 2 runs (12 atoms, spin-polarised): 28 s (50 k-points) and 96 s (256 k-points, light settings) on 4 vCPUs (AMD EPYC).", "Our DFT code, r²SCAN single point, 2 runs (spin-polarised): 28 s (24 atoms, 128 k-points, light settings) and 40 s (12 atoms, 486 k-points) on 16 vCPUs (AMD EPYC).", "Our DFT code, r²SCAN relaxation, 2 runs (spin-polarised): 16 s (12 atoms, 256 k-points, 4 steps) and 34 s (24 atoms, 147 k-points, 5 steps) on 16 vCPUs (AMD EPYC).", "Our DFT code, r²SCAN single point, 2 runs (12 atoms, 256 k-points, light settings): 19 s and 31 s (spin-polarised) on 4 vCPUs (AMD EPYC).", "Our DFT code, r²SCAN single point, 10 runs (24 atoms, spin-polarised): from 13 s to 38 s (both of those: 128 k-points, light settings) on 16 vCPUs (AMD EPYC), summing to 4.1 min.", "Our DFT code, r²SCAN single point with band energies (24 atoms, 243 k-points, bands at 65 k-points, spin-polarised): 67 s on 16 vCPUs (AMD EPYC).", "Our DFT code, r²SCAN single point with density of states (24 atoms, 64 k-points, 512-point k-mesh for the density of states, spin-polarised): 29 s on 16 vCPUs (AMD EPYC).", "Our DFT code, r²SCAN+SOC single point with density of states (24 atoms, 64 k-points, 512-point k-mesh for the density of states): 2.0 min on 16 vCPUs (AMD EPYC).", "Together these used 2.8 vCPU-hours."]}}